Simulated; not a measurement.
{"formula": "Y2W3O12", "space_group": "Pbcn", "property": "spin–orbit splittings at the band edges", "method": {"name": "r²SCAN with spin–orbit coupling", "program": "dft", "known_error": "In our tests on 11 semiconductors with no atom heavier than tellurium, r²SCAN's split-off energies were typically 5% under the measured ones (in Carrier and Wei, arXiv:cond-mat/0403409), while its gaps are usually too narrow, and its spin splittings have had only one test against measurement (Sakano et al., arXiv:1205.3005)."}, "notes": ["The bands, and so the gap, were made self-consistent with spin–orbit coupling, with no atom moved.", "The crystal has an inversion, which with time reversal keeps every level twofold, so no band's spins are split.", "Coordinates of k are in the reciprocal axes of the conventional cell.", "The remaining notes are on the crystal's structure and ground state.", "A real form can lie above another if it is made at high pressure or temperature. DFT can also misrank two forms, as r²SCAN puts rutile above anatase, and hcp Co above bcc.", "In a wide-gap oxide of Ti, V, Nb, Ta, Mo or W, the gap in r²SCAN is typically 0 to 15% below the measured edge of absorption, by our tests."], "caution": "The crystal's structure or ground state is in some doubt; see the notes after the results.", "structure": {"cell": {"a": 14.05, "b": 10.05, "c": 10.158}, "sites": [["Y", "8d", 0.1179, 0.2508, 0.032], ["W", "4c", 0, 0.5256, 0.25], ["W", "8d", 0.143, 0.1085, 0.3844], ["O", "8d", 0.0329, 0.1802, 0.431], ["O", "8d", 0.0616, 0.3727, 0.8646], ["O", "8d", 0.0831, 0.4232, 0.1662], ["O", "8d", 0.139, 0.0658, 0.9121], ["O", "8d", 0.1627, 0.1394, 0.2145], ["O", "8d", 0.236, 0.18, 0.4794]], "relaxed_in": "r²SCAN", "starting_structure": "a calculated one from the Materials Project"}, "values": {"r²SCAN_gap_without_the_coupling_eV": 5.09, "r²SCAN_gap_with_the_coupling_eV": 5.07, "valence_top_at": "Γ", "conduction_bottom_at": "near k = (0.08, 0.5, 0)", "valence_spin_splitting_meV": 0, "valence_spin_splitting_coefficient_α_eV_Å": 0, "conduction_spin_splitting_meV": 0, "conduction_spin_splitting_coefficient_α_eV_Å": 0}, "ground_state": {"method": "r²SCAN", "program": "dft", "energy_above_hull_meV_per_atom": 17, "magnetic_order": "none"}, "notes_on_the_results": {"notes": ["Without the coupling, neither edge is a threefold level that lies clear of the other bands, so no split-off energy is given.", "The remaining notes are on the crystal's structure and ground state.", "The crystal lies 17 meV per atom above another structure of this formula, one built by analogy in space group C2/c."]}, "run_times": {"this_property": ["r²SCAN+SOC single point with band energies (68 atoms, 8 k-points, with a search for the band edges over many further k-points): 1.7 min on 16 vCPUs (AMD EPYC)."]}}